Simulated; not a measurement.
{"formula": "ZrBr2", "space_group": "P-1", "property": "infrared spectrum", "method": {"name": "r²SCAN+rVV10, from the harmonic vibrations at Γ and the Born charges, with those charges from Berry phases, and with the electronic permittivity in HSE06", "program": "dft", "known_error": "In our tests of r²SCAN on 200 measured infrared and Raman lines of 41 crystals, half of the frequencies were within 1.6% and nine in ten within 7%, soft ones worst, but no intensity was compared with a measurement; none of those tests was on a magnet."}, "notes": ["In our tests HSE06's electronic permittivity was 5% below the measured one in MnO, and 7 to 25% below PBEsol+U's in four oxides.", "By symmetry, the optical modes are 27Ag, seen in Raman spectra alone; and 24Au, seen in infrared spectra alone.", "Only a few kinds of bond are examined in naming a mode's motion, so it may also stretch others.", "The lines are at their harmonic, transverse frequencies. Stability away from Γ wasn't calculated. Intensities are areas, averaged over directions and for a mole of the formula as it's written. A relative one has the largest as 100, and is null where symmetry forbids the line. Only the main shares of the kinetic energy are given.", "The remaining notes are on the crystal's structure and ground state.", "r²SCAN+rVV10 can choose the wrong magnetic order, or give one to a crystal that really has none."], "caution": "Some of these results are doubtful; see the notes after them.", "values": {"infrared_active_lines": 24, "strongest_line_cm-1": 167, "its_intensity_km_per_mol": 39.0, "total_intensity_km_per_mol": 261, "highest_polar_longitudinal_frequency_cm-1": 248, "lines": [{"frequency_cm-1": 56, "symmetry": "Ag", "relative_intensity": null, "raman_active": true, "kinetic_energy": "Br 91%"}, {"frequency_cm-1": 57, "symmetry": "Ag", "relative_intensity": null, "raman_active": true, "kinetic_energy": "Br 91%"}, {"frequency_cm-1": 62, "symmetry": "Ag", "relative_intensity": null, "raman_active": true, "kinetic_energy": "Br 95%"}, {"frequency_cm-1": 68, "symmetry": "Au", "relative_intensity": 0, "raman_active": false, "kinetic_energy": "Br 100%"}, {"frequency_cm-1": 71, "symmetry": "Au", "relative_intensity": 0, "raman_active": false, "kinetic_energy": "Br 99%"}, {"frequency_cm-1": 77, "symmetry": "Ag", "relative_intensity": null, "raman_active": true, "kinetic_energy": "Br 81%, Zr 19%"}, {"frequency_cm-1": 80, "symmetry": "Au", "relative_intensity": 1, "raman_active": false, "kinetic_energy": "Br 88%"}, {"frequency_cm-1": 81, "symmetry": "Ag", "relative_intensity": null, "raman_active": true, "kinetic_energy": "Br 84%, Zr 16%"}, {"frequency_cm-1": 83, "symmetry": "Au", "relative_intensity": 5, "raman_active": false, "kinetic_energy": "Br 85%"}, {"frequency_cm-1": 83, "symmetry": "Ag", "relative_intensity": null, "raman_active": true, "kinetic_energy": "Br 73%, Zr 27%"}, {"frequency_cm-1": 85, "symmetry": "Au", "relative_intensity": 4, "raman_active": false, "kinetic_energy": "Br 86%"}, {"frequency_cm-1": 89, "symmetry": "Ag", "relative_intensity": null, "raman_active": true, "kinetic_energy": "Br 80%, Zr 20%"}, {"frequency_cm-1": 91, "symmetry": "Au", "relative_intensity": 3, "raman_active": false, "kinetic_energy": "Br 77%, Zr 23%"}, {"frequency_cm-1": 93, "symmetry": "Ag", "relative_intensity": null, "raman_active": true, "kinetic_energy": "Br 84%, Zr 16%"}, {"frequency_cm-1": 95, "symmetry": "Ag", "relative_intensity": null, "raman_active": true, "kinetic_energy": "Br 85%"}, {"frequency_cm-1": 96, "symmetry": "Au", "relative_intensity": 1, "raman_active": false, "kinetic_energy": "Br 75%, Zr 25%"}, {"frequency_cm-1": 98, "symmetry": "Au", "relative_intensity": 0, "raman_active": false, "kinetic_energy": "Br 75%, Zr 25%"}, {"frequency_cm-1": 101, "symmetry": "Ag", "relative_intensity": null, "raman_active": true, "kinetic_energy": "Br 66%, Zr 34%"}, {"frequency_cm-1": 102, "symmetry": "Ag", "relative_intensity": null, "raman_active": true, "kinetic_energy": "Br 82%, Zr 18%"}, {"frequency_cm-1": 102, "symmetry": "Au", "relative_intensity": 0, "raman_active": false, "kinetic_energy": "Br 93%"}, {"frequency_cm-1": 104, "symmetry": "Ag", "relative_intensity": null, "raman_active": true, "kinetic_energy": "Br 81%, Zr 19%"}, {"frequency_cm-1": 111, "symmetry": "Ag", "relative_intensity": null, "raman_active": true, "kinetic_energy": "Br 51%, Zr 49%"}, {"frequency_cm-1": 124, "symmetry": "Au", "relative_intensity": 27, "raman_active": false, "kinetic_energy": "Br 70%, Zr 30%"}, {"frequency_cm-1": 126, "symmetry": "Ag", "relative_intensity": null, "raman_active": true, "kinetic_energy": "Br 93%"}, {"frequency_cm-1": 134, "symmetry": "Au", "relative_intensity": 26, "raman_active": false, "kinetic_energy": "Br 84%, Zr 16%", "motion": "stretches Zr–Br"}, {"frequency_cm-1": 139, "symmetry": "Ag", "relative_intensity": null, "raman_active": true, "kinetic_energy": "Br 65%, Zr 35%"}, {"frequency_cm-1": 139, "symmetry": "Au", "relative_intensity": 10, "raman_active": false, "kinetic_energy": "Br 88%"}, {"frequency_cm-1": 148, "symmetry": "Au", "relative_intensity": 0, "raman_active": false, "kinetic_energy": "Br 89%"}, {"frequency_cm-1": 149, "symmetry": "Au", "relative_intensity": 43, "raman_active": false, "kinetic_energy": "Br 62%, Zr 38%"}, {"frequency_cm-1": 153, "symmetry": "Ag", "relative_intensity": null, "raman_active": true, "kinetic_energy": "Br 88%", "motion": "stretches Zr–Br"}, {"frequency_cm-1": 153, "symmetry": "Au", "relative_intensity": 21, "raman_active": false, "kinetic_energy": "Br 71%, Zr 29%"}, {"frequency_cm-1": 157, "symmetry": "Ag", "relative_intensity": null, "raman_active": true, "kinetic_energy": "Br 78%, Zr 22%", "motion": "stretches Zr–Br"}, {"frequency_cm-1": 161, "symmetry": "Ag", "relative_intensity": null, "raman_active": true, "kinetic_energy": "Br 79%, Zr 21%", "motion": "stretches Zr–Br"}, {"frequency_cm-1": 167, "symmetry": "Au", "relative_intensity": 100, "raman_active": false, "kinetic_energy": "Br 61%, Zr 39%", "motion": "stretches Zr–Br"}, {"frequency_cm-1": 172, "symmetry": "Ag", "relative_intensity": null, "raman_active": true, "kinetic_energy": "Br 51%, Zr 49%", "motion": "stretches Zr–Br"}, {"frequency_cm-1": 172, "symmetry": "Au", "relative_intensity": 81, "raman_active": false, "kinetic_energy": "Br 55%, Zr 45%", "motion": "stretches Zr–Br"}, {"frequency_cm-1": 176, "symmetry": "Ag", "relative_intensity": null, "raman_active": true, "kinetic_energy": "Br 65%, Zr 35%", "motion": "stretches Zr–Br"}, {"frequency_cm-1": 177, "symmetry": "Au", "relative_intensity": 38, "raman_active": false, "kinetic_energy": "Zr 67%, Br 33%"}, {"frequency_cm-1": 188, "symmetry": "Ag", "relative_intensity": null, "raman_active": true, "kinetic_energy": "Zr 57%, Br 43%", "motion": "stretches Zr–Br"}, {"frequency_cm-1": 194, "symmetry": "Au", "relative_intensity": 81, "raman_active": false, "kinetic_energy": "Zr 62%, Br 38%", "motion": "stretches Zr–Br"}, {"frequency_cm-1": 199, "symmetry": "Ag", "relative_intensity": null, "raman_active": true, "kinetic_energy": "Zr 66%, Br 34%", "motion": "stretches Zr–Br"}, {"frequency_cm-1": 204, "symmetry": "Ag", "relative_intensity": null, "raman_active": true, "kinetic_energy": "Zr 68%, Br 32%", "motion": "stretches Zr–Br"}, {"frequency_cm-1": 215, "symmetry": "Au", "relative_intensity": 72, "raman_active": false, "kinetic_energy": "Zr 67%, Br 33%", "motion": "stretches Zr–Br"}, {"frequency_cm-1": 219, "symmetry": "Au", "relative_intensity": 32, "raman_active": false, "kinetic_energy": "Zr 60%, Br 40%", "motion": "stretches Zr–Br"}, {"frequency_cm-1": 222, "symmetry": "Au", "relative_intensity": 34, "raman_active": false, "kinetic_energy": "Zr 72%, Br 28%", "motion": "stretches Zr–Br"}, {"frequency_cm-1": 227, "symmetry": "Ag", "relative_intensity": null, "raman_active": true, "kinetic_energy": "Zr 77%, Br 23%"}, {"frequency_cm-1": 235, "symmetry": "Ag", "relative_intensity": null, "raman_active": true, "kinetic_energy": "Zr 65%, Br 35%", "motion": "stretches Zr–Br"}, {"frequency_cm-1": 236, "symmetry": "Au", "relative_intensity": 79, "raman_active": false, "kinetic_energy": "Zr 59%, Br 41%", "motion": "stretches Zr–Br"}, {"frequency_cm-1": 241, "symmetry": "Au", "relative_intensity": 8, "raman_active": false, "kinetic_energy": "Zr 63%, Br 37%", "motion": "stretches Zr–Br"}, {"frequency_cm-1": 247, "symmetry": "Ag", "relative_intensity": null, "raman_active": true, "kinetic_energy": "Zr 62%, Br 38%", "motion": "stretches Zr–Br"}, {"frequency_cm-1": 251, "symmetry": "Ag", "relative_intensity": null, "raman_active": true, "kinetic_energy": "Zr 67%, Br 33%", "motion": "stretches Zr–Br"}]}, "structure": {"cell": {"a": 8.362, "b": 8.45, "c": 8.517, "alpha": 107.44, "beta": 107.61, "gamma": 107.09}, "sites": [["Zr", "2i", 0.0339, 0.1042, 0.3046], ["Zr", "2i", 0.1024, 0.3068, 0.0351], ["Zr", "2i", 0.2636, 0.0297, 0.0882], ["Br", "2i", 0.0796, 0.2315, 0.6859], ["Br", "2i", 0.151, 0.4612, 0.3804], ["Br", "2i", 0.2362, 0.6924, 0.0816], ["Br", "2i", 0.3134, 0.9238, 0.7774], ["Br", "2i", 0.379, 0.1473, 0.4501], ["Br", "2i", 0.4558, 0.3762, 0.1496]], "relaxed_in": "r²SCAN+rVV10", "starting_structure": "a calculated one from the Materials Project"}, "ground_state": {"method": "r²SCAN+rVV10", "program": "dft", "energy_above_hull_meV_per_atom": 60, "magnetic_order": "antiferromagnetic", "kind_of_order_is_decided_in_this_method": false}, "notes_on_the_results": {"notes": ["The second strongest line, at 172 cm⁻¹, is 81% as strong as the strongest, so a small error could make them change places.", "The Born charges, as means over directions and each element's atoms, are 1.95 for Zr and −0.97 for Br. A line's dipole needn't follow from the mean Born charges, since their principal values run from 0.69 to 3.21 for Zr and from −2.76 to −0.21 for Br.", "The remaining notes are on the crystal's structure and ground state.", "The crystal's relaxation began in space group R-3 with 18 atoms in the primitive cell, and didn't keep that symmetry.", "The crystal lies 60 meV per atom above another structure of this formula, one from our own calculations in space group R3m.", "Against the structure on which the magnetic orders were first compared, the lowest one's relaxation strains the crystal by up to 1.2% and shifts atoms by up to 0.23 Å.", "Where a spin is spread over several atoms, as here, the gap in r²SCAN+rVV10 was typically about half of HSE06's in our tests."]}, "run_times": {"this_property": ["r²SCAN+rVV10 finite-difference Γ-point phonons with their ground state (18 atoms, 96 k-points, spin-polarised): 5.2 h on 16 vCPUs (Intel Xeon).", "r²SCAN+rVV10 single point with Berry-phase polarisation, 55 runs (18 atoms, 5×5×5 k-mesh, spin-polarised): 64 s to 5.2 min each on 16 vCPUs, summing to 2.1 h.", "HSE06 single point (18 atoms, 3×3×3 k-mesh, spin-polarised): 2.3 min on 16 vCPUs (Intel Xeon).", "HSE06 DFPT permittivity and Born charges with their ground state (18 atoms, 3×3×3 k-mesh, further k-points of its own for the field's response, spin-polarised): 74 min on 32 vCPUs (Intel Xeon).", "Together these used 157 vCPU-hours."]}}